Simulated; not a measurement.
{"formula": "BaGeN2", "space_group": "Cmce", "property": "relaxed structure and formation energy", "method": {"name": "r²SCAN", "program": "dft", "known_error": "On compounds other than oxides and halides in our tests, it missed measured formation enthalpies by 0.06 eV per atom and volumes by 1.6% on average. Its competing phases and elements may have used one too. Put on one zero, their energies agreed within 0.13 meV per atom in nine of ten, but about one magnetic run in fifty ended in another state."}, "notes": ["A learned potential took the relaxation's first steps, and DFT finished it. No distortion of lower symmetry was looked for, except any that an order of spins or orbitals brings, so the crystal may be unstable against one.", "The hull is built from a list of measured and predicted phases of these elements, in the same method. Most of those were relaxed by a learned potential and then loosely by DFT, which in a few left the potential's cell as it was.", "A label such as N1 counts that element's sites, in the structure's order.", "The formation energy is relative to bcc Ba, diamond Ge and N₂ molecules.", "The gap in r²SCAN is typically 20 to 30% too narrow, by our tests."], "values": {"formation_energy_eV_per_atom": -0.687, "energy_above_hull_meV_per_atom": 0, "cohesive_energy_eV_per_atom": 4.56, "band_gap_eV": 2.7, "gap_is_direct": true, "least_direct_gap_eV": 2.7, "density_g_per_cm3": 5.96, "volume_Å3_per_atom": 16.58, "magnetic_order": "none", "dimensions_of_bonding": 3, "is_polar": false, "nearest_neighbours_Å": {"Ge–N": 1.84, "Ba–N": 2.72}, "neighbours": {"Ba": "8 N at 2.72 to 3.16 Å", "Ge": "4 N (2 at 1.84, 1 at 1.89 and 1 at 1.91 Å) and 1 Ge at 2.60 Å [GeN₄, with angles of 94, 104, 107 and 121°]", "N1": "2 Ge at 1.84 Å (129° apart) and 4 Ba (2 at 2.93 and 2 at 3.16 Å)", "N2": "2 Ge at 1.89 and 1.91 Å (86° apart) and 4 Ba (1 at 2.72, 1 at 2.99 and 2 at 3.03 Å)"}, "shortest_distances_of_other_pairs_Å": {"Ba–Ge": 3.29, "Ba–Ba": 3.62}, "lowest_mixture_of_other_formulas": [{"formula": "Ba2Ge5N8", "space_group": "Pmn2_1", "share_of_atoms": 0.536, "formation_energy_eV_per_atom": -0.498, "structure_is_by_analogy": true}, {"formula": "Ba3Ge2N2", "space_group": "P2_1/m", "share_of_atoms": 0.25, "formation_energy_eV_per_atom": -0.759, "structure_is_from": "the Materials Project"}, {"formula": "BaN2", "space_group": "C2/c", "share_of_atoms": 0.214, "formation_energy_eV_per_atom": -0.68, "structure_is_from": "the Materials Project"}], "energy_above_that_mixture_meV_per_atom": -85}, "structure": {"cell": {"a": 5.807, "b": 11.868, "c": 7.701}, "sites": [["Ba", "8f", 0, 0.1715, 0.0714], ["Ge", "8f", 0, 0.0554, 0.6453], ["N", "8e", 0.25, 0.3775, 0.25], ["N", "8f", 0, 0.1004, 0.4066]], "relaxed_in": "r²SCAN", "before_relaxation": {"source": "a calculated one from the Open Quantum Materials Database", "space_group": "Cmce", "cell": {"a": 5.82, "b": 11.809, "c": 7.742}, "sites": [["Ba", "8f", 0, 0.1725, 0.0715], ["Ge", "8f", 0, 0.0549, 0.6462], ["N", "8e", 0.25, 0.3757, 0.25], ["N", "8f", 0, 0.1025, 0.4074]]}}, "notes_on_the_results": {"notes": ["Through its 8 N, Ba shares faces with 6 Ba and 1 Ge, edges with 3 Ge, and corners with 4 Ba and 7 Ge. Through its 4 N, Ge shares a face with 1 Ba, edges with 3 Ba and 1 Ge, and corners with 7 Ba and 2 Ge (Ge–N–Ge 129°).", "Learned potentials relaxed some other structures of this formula and put them higher, and DFT didn't calculate them. The nearest are in space groups Pbca and I-42d, and are estimated to lie about 65 and 65 meV per atom higher.", "The relaxed crystal is itself among the listed phases, one built by analogy with a form of BaSiN₂.", "No moments survive from a start with parallel spins.", "The band gap is direct, at Γ."]}, "run_times": {"relaxation_and_ground_state": ["The learned potential PET-MAD, first guess at the structure, which DFT may not use (16 atoms): 14 s on 4 vCPUs (AMD EPYC).", "r²SCAN single point, 2 runs (16 atoms): 13 s (160 k-points) and 15 s (45 k-points, spin-polarised) on 4 vCPUs (AMD EPYC).", "r²SCAN relaxation (16 atoms, 45 k-points, 5 steps): 13 s on 4 vCPUs (AMD EPYC).", "r²SCAN single point with band energies (16 atoms, 45 k-points, bands at 67 k-points): 6 s on 16 vCPUs (AMD EPYC).", "r²SCAN single point with band energies (16 atoms, 45 k-points, bands at 9 k-points): 13 s on 4 vCPUs (AMD EPYC).", "Together these used 6.1 vCPU-minutes."]}}